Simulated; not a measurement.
{"formula": "Y0.667In5.333WO12", "space_group": "R-3", "property": "random alloy", "of": {"alloy": "(Y1-xInx)6WO12", "x": 0.889}, "method": {"name": "r²SCAN on a special quasirandom cell of 114 atoms, at 0 K and without the entropy of mixing; the gap is HSE06's without spin–orbit coupling, self-consistent on one k-point, plus what a dense mesh adds in the end members, and with degenerate band edges averaged", "program": "The DFT code, and icet 4.0 for the arrangement", "known_error": "In our tests on 25 oxides of early transition metals to which it gave 2 to 4 eV, HSE06 missed the measured gap, mostly an edge of absorption, by 0.4 eV on average, and was usually too wide."}, "notes": ["In our tests two codes' mixing energies differed by up to 1.3 meV per atom, which here would be 0.04 eV in the interaction parameter.", "The cell holds only 4 Y atoms, so it is a rough stand-in for a random alloy, above all for the bowing.", "The distances are means over each shared site's 6 nearest atoms."], "structure": {"cell": {"a": 9.552, "c": 8.995}, "sites": [[{"Y": 0.111, "In": 0.889}, "18f", 0.0343, 0.2498, 0.6446], ["W", "3a", 0, 0, 0], ["O", "18f", 0.0205, 0.2192, 0.3951], ["O", "18f", 0.0193, 0.1771, 0.882]], "relaxed_in": "r²SCAN", "starting_structure": "one between the relaxed Y6WO12 and In6WO12, both begun in the structure of Y6WO12, which is a measured one from the Crystallography Open Database"}, "values": {"band_gap_eV": 3.8, "band_gap_with_spin_orbit_eV": 3.8, "gap_type": "direct", "valence_top_at": "Γ", "conduction_bottom_at": "Γ", "bowing_at_this_x_eV": 0.41, "bowing_with_spin_orbit_eV": 0.2, "end_members_gaps_in_this_structure_eV": {"Y6WO12": 4.56, "In6WO12": 3.7}, "mixing_energy_meV_per_atom": 5.7, "interaction_parameter_eV_per_shared_site": 0.183, "formation_energy_eV_per_atom": -2.123, "density_g_per_cm3": 7.34, "volume_Å3_per_atom": 12.47, "volume_above_vegards_law_percent": 0.2, "mean_nearest_neighbour_distances_Å": {"Y–O": 2.28, "In–O": 2.2}}, "ground_state": {"method": "r²SCAN", "program": "dft", "energy_above_hull_meV_per_atom": 31}, "notes_on_the_results": {"notes": ["The bowing is of the gap at Γ, which is 4.84 eV in Y6WO12 and 3.72 in In6WO12.", "Among measured and predicted phases the hull is of In2O3 (Ia-3) and Y2W3O12 (C2/c), and lies 25 meV per atom below the end members in this structure, from which the mixing energy is taken.", "The structure is the supercell's average, in Y6WO12's symmetry, and the atoms lie up to 0.20 Å from its sites. A learned potential took the relaxation's first steps, and DFT finished it.", "The formation energy is relative to tetragonal In, hcp Y (ferromagnetic in r²SCAN, unlike the real metal; the moments lower that metal by about 40 meV per Y atom), bcc W and O₂ molecules."]}, "run_times": {"this_property": ["r²SCAN single point (19 atoms, 54 k-points, spin-polarised): 3 s on one H100 GPU.", "r²SCAN single point, 2 runs (19 atoms): 7 s (3×3×3 k-mesh) and 14 s (160 k-points) on 4 vCPUs.", "r²SCAN relaxation (19 atoms, 54 k-points, 5 steps): 10 s on 16 vCPUs (AMD EPYC).", "r²SCAN single point with band energies, 2 runs (19 atoms, 54 k-points): 7 s (bands at 63 k-points) and 8 s (bands at 53 k-points) on 16 vCPUs (AMD EPYC).", "r²SCAN single point with band energies (19 atoms, 54 k-points, bands at 15 k-points): 10 s on 4 vCPUs (AMD EPYC).", "r²SCAN+SOC single point with band energies (19 atoms, 3×3×3 k-mesh, bands at 12 k-points): 10 s on 16 vCPUs (AMD EPYC).", "The learned potential PET-MAD, first guess at the structure, which DFT may not use (19 atoms): 14 s on 4 vCPUs (Intel Xeon).", "r²SCAN single point, 5 runs (19 atoms): from 11 s (48 k-points) to 18 s (54 k-points, spin-polarised) on 4 vCPUs, summing to 70 s.", "r²SCAN relaxation, 2 runs: 7 s (19 atoms, 54 k-points, 4 steps) and 66 s (114 atoms, 2×2×2 k-mesh, 5 steps) on 16 vCPUs (AMD EPYC).", "r²SCAN relaxation, 2 runs (19 atoms): 9 s (28 k-points, 2 steps) and 19 s (54 k-points, 8 steps) on 4 vCPUs (AMD EPYC).", "r²SCAN single point with band energies, 2 runs: 9 s (19 atoms, 54 k-points, bands at 62 k-points) and 44 s (114 atoms, 1 k-point, bands at 13 k-points) on 16 vCPUs (AMD EPYC).", "r²SCAN single point with band energies, 3 runs (19 atoms, bands at 6 k-points): from 6 s (6 k-points) to 8 s (54 k-points) on 4 vCPUs (AMD EPYC), summing to 21 s.", "The learned potential PET-MAD, relaxations of the shaken end members, with the choice of their supercell (114 atoms): 49 s on 4 vCPUs (Intel Xeon).", "HSE06 single point with band energies, 4 runs (19 atoms, bands at 6 k-points): from 19 s (3×3×3 k-mesh) to 40 s (6 k-points) on 16 vCPUs (AMD EPYC), summing to 2.1 min.", "icet and the learned potential PET-MAD, search for a special quasirandom structure, and its relaxation to start DFT from (114 atoms): 2.3 min on 4 vCPUs (AMD EPYC).", "r²SCAN+SOC single point with band energies, 2 runs: 8 s (19 atoms, 6 k-points, bands at 6 k-points) and 58 s (114 atoms, 1 k-point, bands at 1 k-point) on 16 vCPUs (AMD EPYC).", "r²SCAN+SOC single point with band energies (19 atoms, 6 k-points, bands at 6 k-points): 19 s on 4 vCPUs (AMD EPYC).", "HSE06 single point with unfolded bands (114 atoms, 1 k-point, bands at 6 k-points): 36 min on 16 vCPUs (AMD EPYC).", "Together these used 12 vCPU-hours and 3 s of an H100.", "Of these, the runs added for a random alloy's supercell (methods run: r²SCAN, a learned potential, HSE06, r²SCAN+SOC) used 12 vCPU-hours and 3 s of an H100.", "A calculation may also rest on runs that weren't added for it.", "Its runs, timed or not, include those on its pure end members."]}}